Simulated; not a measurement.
{"formula": "SrMgSn2", "space_group": "P4/mmm", "property": "optical response and colour of a metal", "method": {"name": "r²SCAN", "program": "dft", "known_error": "In our tests on 21 metals, its reflectance near 633 nm missed the measured one by 4 percentage points in the median, but by 19 to 28 in copper, TiN and AuAl₂, and in an earlier test by 38 in VN."}, "notes": ["The spectrum is that of independent particles, without local fields or spin–orbit coupling. The free electrons' damping isn't calculated, but taken as 0.1 eV. The transitions between bands are smeared by 0.1 eV, and their lifetimes, which would smooth peaks and dips, are left out.", "A reflectance is a flat surface's at normal incidence, and the colour is that of its mirror reflection in daylight. They and ε are means over polarisations. The film is free-standing and has that mean ε, and the sunlight is AM1.5G. The sphere is far smaller than the wavelength, and a value for a range is a mean over photon energy.", "The lowest plasmon is taken as the first energy at which ε₁ rises through zero with an ε₂ under 2, or under 5 if that zero is sharp. The strongest peak of energy loss can lie far higher. Over 8 eV ε₁ often grazes zero, so the plasmon can be many eV wide, and another zero could have counted. Its energy hasn't been tested against measurement."], "values": {"unscreened_plasma_energy_of_free_electrons_eV": 6.09, "least_unscreened_plasma_energy_over_polarisations_eV": 5.48, "polarisation_of_plasmon_and_onset": "across c", "lowest_plasmon_eV": 12.03, "interband_onset_eV": null, "reflectance_percent": {"450 nm": 63, "550 nm": 67, "633 nm": 71, "650 nm": 72}, "permittivity_at_633_nm": {"ε1": -13, "ε2": 12}, "interband_ε2": {"0.5 eV": 113, "0.75 eV": 48, "1 eV": 24, "1.25 eV": 17, "1.5 eV": 14, "2 eV": 11, "3 eV": 8.6, "5 eV": 4.9}, "plasmonic_quality_−ε1/ε2_at_633_nm": 1.1, "colour_CIELAB": {"L*": 86, "a*": 1, "b*": 3, "C*": 4}, "sunlight_absorbed_by_an_opaque_piece_percent": 26, "daylight_through_a_10_nm_film_percent": 33, "width_of_hyperbolic_range_eV": 0.0, "absorption_of_a_small_sphere_in_water_um2_per_um3": {"400 to 700 nm": 19, "700 to 1350 nm": 3.7}, "mean_interband_ε2_from_800_to_2500_nm": 36}, "structure": {"cell": {"a": 4.883, "c": 4.626}, "sites": [["Sr", "1a", 0, 0, 0], ["Mg", "1c", 0.5, 0.5, 0], ["Sn", "2e", 0, 0.5, 0.5]], "relaxed_in": "r²SCAN", "starting_structure": "a calculated one from the Alexandria database"}, "ground_state": {"method": "r²SCAN", "program": "dft", "energy_above_hull_meV_per_atom": 166, "magnetic_order": "none"}, "notes_on_the_results": {"notes": ["The free electrons' plasma energy is 6.09 eV (6.4 across c and 5.5 along c). The plasmon is given for light polarised across c, where the crystal conducts best. With the transitions between bands, the lowest plasmon lies at 12.03 eV, where that polarisation's ε₁ rises through zero and ε₂, with the free electrons' part, is 0.30.", "For light polarised across c, the ε₂ of the transitions between bands is already over 1 at 0.3 eV, the lowest energy that is looked at, so no onset is given. A clear window, in which it stays under 1 just above the plasmon, is looked for only where the plasmon lies under 5 eV.", "At 633 nm, by axis, ε is −17 + 10i across c and −2.9 + 15i along c. Depending on the polarisation, it reflects 80% across c and 53% along c, a contrast of 27 points.", "The absorption of a small sphere of it in water has no strong, clear peak between 0.5 and 5 eV, but rises to 103 μm² per μm³ by 5 eV. The sphere's plasmon needs ε₁ near −3.5 and a small ε₂."]}, "run_times": {"this_property": ["r²SCAN single point with independent-particle optics (4 atoms, 588 k-points, 294-point k-mesh for the optics, 61 bands, k·p interpolation between the k-points): 36 s on 4 vCPUs (Intel Xeon)."]}}